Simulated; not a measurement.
{"formula": "BaSr7Ti8O24", "space_group": "Pm-3m", "property": "Bader charges", "method": {"name": "r²SCAN, with Bader's analysis of the density", "program": "our DFT code", "known_error": "In our tests on over 100 crystals, our DFT code's and VASP's mean charges of an element differed by 0.01 e in the median, and by about 0.3 e at most, in perchlorates, where our DFT code's match a calculation with all the electrons."}, "notes": ["A Bader charge is not an oxidation state: in a salt it's usually smaller, and in an alloy it also counts how the atoms share the space.", "Our own script averages the atoms' charges, and gives any maximum of the density on a bond between two like atoms of a non-metal or metalloid to those atoms.", "The remaining notes are on the crystal's structure and ground state.", "The gap in r²SCAN is typically 20 to 30% too narrow, by our tests."], "values": {"mean_charges_e": {"Ba": 1.56, "Sr": 1.63, "Ti": 2.34, "O": -1.32}, "mean_basin_volumes_Å3": {"Ba": 19.9, "Sr": 15.5, "Ti": 6.7, "O": 12.5}}, "structure": {"cell": {"a": 7.836}, "sites": [["Ba", "1a", 0, 0, 0], ["Sr", "1b", 0.5, 0.5, 0.5], ["Sr", "3c", 0, 0.5, 0.5], ["Sr", "3d", 0.5, 0, 0], ["Ti", "8g", 0.2513, 0.2513, 0.2513], ["O", "12i", 0, 0.2532, 0.2532], ["O", "12j", 0.5, 0.2513, 0.2513]], "relaxed_in": "r²SCAN", "starting_structure": "a calculated one from the Materials Project"}, "ground_state": {"method": "r²SCAN", "program": "our DFT code", "energy_above_hull_meV_per_atom": 3, "magnetic_order": "none"}, "run_times": {"this_property": ["Our DFT code, r²SCAN single point with Bader charges (40 atoms, 5×5×5 k-mesh): 16 s on 16 vCPUs (AMD EPYC)."]}}